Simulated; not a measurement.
{"material": "P2₁3 CoSi(111) on Pm-3m LaPd₃(111)", "family": "joints between two conductors", "design": {"substrate": "LaPd3", "film": "CoSi", "fit": 1}, "method": "One abrupt interface between two stoichiometric slabs in vacuum, at 0 K, with the film strained to the substrate. Indices are on the axes of each space group's standard setting. Each crystal was relaxed beforehand in r²SCAN+rVV10 in VASP. The learned potential PET-MAD ranked its faces and endings, and with D3 chose the arrangement, and but for magnetic metals and some other magnets set the film's thinning and inner displacements and each slab's far face, which DFT holds as they are. r²SCAN+rVV10 in our DFT code (PAW, 480 eV, dipole correction) relaxed up to 6 Å on each side of the interface, and the same atoms of each slab alone, for up to three pairs of endings. The values are those of the pair with the highest work of separation less the cost of its two cuts, which is the potential's less what the bare slabs gain in DFT.", "check_against_measurements": {"summary": "The works were compared with published values for 30 pairs. The 6 pairs of solid elements, whose values rest on estimated surface energies, were 0.27 J/m² off (root mean square), but the 24 of a metal on a carbide, nitride or boride, mostly measured as liquid drops and then raised by 28% (the median by which the solid metals' calculated surface energies exceed their liquids' measured surface tensions), were 1.3 J/m² too high on average, and their differences hardly beat predicting none (1.15 against 1.26 J/m²). The work functions of 41 faces, nearly all of elements, were 0.31 eV off, and 0.11 eV too low on average. Works between other compounds, and the distance, are unchecked. About a fifth of the library was added after this comparison: most of its magnets, ordered alloys and semimetals, every crystal of over 24 atoms, and those with Pr, Nd or a noble gas.", "properties": {"work of separation": {"bar": "missed, with an error in a change of 1.18 J/m², against a bar of 0.45 and 1.44 for predicting no change", "least_change_taken_as_resolved": "1.45 J/m²"}, "contact potential": {"bar": "missed, with an error in a change of 0.41 eV, against a bar of 0.30 and 0.82 for predicting no change", "least_change_taken_as_resolved": "0.45 eV"}}}, "warnings": ["Nothing tests how far the two crystals would react in time, or whether this interface could be grown. Other faces, endings or oxygen contents can give very different values."], "substrate": {"formula": "LaPd3", "space_group": "Pm-3m", "lattice_lengths_A": [4.184, 4.184, 4.184], "face": "(111)", "cells_in_the_ending": 1, "outer_planes_before_relaxing": "LaPd₃, LaPd₃ at 2.4 Å", "on_the_relaxed_bare_face": "each element's outermost atom lies at a depth of 0.0 Å for La and 0.3 Å for Pd", "bare_work_function_eV": 3.68}, "film": {"formula": "CoSi", "space_group": "P2_13", "lattice_lengths_A": [4.376, 4.376, 4.376], "face": "(111)", "cells_in_the_ending": 1, "outer_planes_before_relaxing": "Si, Co₃ at 0.8 Å, Si₃ at 1.6 Å, CoSi at 2.4 Å", "on_the_relaxed_bare_face": "each element's outermost atom lies at a depth of 0.0 Å for Si and 0.9 Å for Co", "note": "The lattice lengths are the unstrained crystal's, and the bare levels the strained film's.", "bare_work_function_eV": 5.16}, "fit": "1 cell of CoSi(111) on 1 of LaPd₃(111), with [1-10] along [10-1], in 30.3 Å² and 60 atoms; the film is strained by −4.4% and −4.4% in the plane and +3.8% along its normal", "values": {"work_of_separation_J_per_m2": 3.71, "shortest_distance_across_A": 2.42, "contact_potential_eV": 1.48}, "standard_errors": {}, "definitions": {"work_of_separation_J_per_m2": "The energy to part the interface into two relaxed slabs, with the film still strained.", "shortest_distance_across_A": "The shortest distance between an atom of the substrate and one of the film.", "contact_potential_eV": "The film's work function less the substrate's, on the bare faces that join."}, "search": ["the learned potential PET-MAD, with D3's dispersion, relaxed 32 placings of 2 pairs of endings, and has a work of separation of 3.93 J/m² for this one", "LaPd₃ ends, before relaxing and in one cell of its face, in LaPd₃, LaPd₃ at 2.4 Å", "CoSi ends, before relaxing and in one cell of its face, in Si, Co₃ at 0.8 Å, Si₃ at 1.6 Å, CoSi at 2.4 Å", "CoSi is chiral, and the search may have laid it in either hand"], "other_endings": ["in the same DFT with CoSi ending in Co₃, Si₃ at 0.8 Å, CoSi at 1.6 Å, Co₃ at 2.5 Å, which ranks 0.79 J/m² behind: contact potential +1.35 eV and work of separation 3.11 J/m², with a bare work function of 5.03 eV for CoSi and Co–Pd nearest across (its joined cell's furthest atom, of Pd, moved 0.28 Å)"], "bonding": "shortest distance across 2.42 Å (Si–Pd, the film's atom first); contacts within 1.17 times their covalent radii and 0.7 Å of both atoms' shortest: Si–Pd 9.9 per nm² at 2.42–2.43 Å, Co–Pd 9.9 per nm² at 2.64 Å, Co–La 9.9 per nm² at 3.26–3.29 Å, Si–La 9.9 per nm² at 3.27–3.28 Å", "structure": {"cell_A": [[5.917, 0.0, 0.0], [-2.958, 5.124, 0.0], [0.0, 0.0, 38.4]], "symbols": "La Pd Pd Pd La Pd Pd Pd La Pd Pd Pd La Pd Pd Pd La Pd Pd Pd Co Si Si Si Co Co Co Si Co Si Si Si Co Co Co Si Co Si Si Si Co Co Co Si Co Si Si Si Co Co Co Si Co Si Si Si Co Co Co Si", "substrate_atoms": 20, "positions_from_the_learned_potential_A": [[-0.0, 3.43, 7.24], [4.42, 0.87, 7.47], [2.96, 3.4, 7.47], [1.5, 0.87, 7.47], [0.0, 0.0, 9.79], [1.45, 2.58, 9.78], [0.0, 5.09, 9.78], [-1.44, 2.59, 9.78], [2.96, 1.71, 12.2], [-1.48, 4.27, 12.2], [0.0, 1.71, 12.2], [1.48, 4.27, 12.2], [-0.0, 3.41, 14.57], [4.48, 0.84, 14.6], [2.95, 3.45, 14.59], [1.45, 0.83, 14.6], [2.96, 5.12, 17.28], [1.6, 2.5, 16.93], [2.94, 0.14, 16.93], [4.32, 2.48, 16.93], [2.96, 1.7, 31.16], [1.48, 3.21, 30.68], [-0.57, 4.79, 30.68], [-0.9, 2.22, 30.68], [4.47, 0.11, 29.77], [3.59, 3.8, 29.77], [0.83, 1.19, 29.77], [2.96, 1.7, 28.99], [0.0, 3.41, 28.69], [-1.49, 4.91, 28.02], [-0.55, 1.36, 28.02], [2.05, 3.95, 28.02], [1.5, 1.85, 27.19], [3.56, 0.36, 27.19], [3.82, 2.89, 27.19], [0.0, 3.41, 26.38], [2.96, 5.11, 26.12], [4.43, 1.49, 25.41], [2.41, 3.08, 25.41], [2.05, 0.53, 25.41], [-1.46, 3.55, 24.6], [0.61, 2.06, 24.6], [0.86, 4.6, 24.6], [2.96, 5.12, 23.78], [2.96, 1.7, 23.54], [1.47, 3.2, 22.8], [-0.55, 4.78, 22.8], [-0.91, 2.24, 22.79], [4.46, 0.14, 22.0], [3.57, 3.78, 22.01], [0.86, 1.18, 22.0], [2.96, 1.7, 21.21], [0.0, 3.41, 20.96], [-1.49, 4.89, 20.15], [-0.53, 1.37, 20.15], [2.03, 3.96, 20.15], [1.51, 1.85, 19.47], [3.55, 0.37, 19.47], [3.82, 2.88, 19.47], [-0.0, 3.41, 18.51]], "relaxed_positions_A": [[-0.0, 3.43, 7.24], [4.42, 0.87, 7.47], [2.96, 3.4, 7.47], [1.5, 0.87, 7.47], [0.0, 0.0, 9.79], [1.45, 2.58, 9.78], [0.0, 5.09, 9.78], [-1.44, 2.59, 9.78], [2.96, 1.71, 12.2], [-1.48, 4.27, 12.2], [0.0, 1.71, 12.2], [1.48, 4.27, 12.2], [-0.0, 3.42, 14.57], [4.46, 0.84, 14.61], [2.95, 3.45, 14.6], [1.45, 0.83, 14.6], [2.95, 5.12, 17.26], [1.59, 2.5, 16.94], [2.94, 0.13, 16.95], [4.32, 2.49, 16.95], [2.96, 1.7, 31.23], [1.48, 3.22, 30.75], [-0.56, 4.79, 30.75], [-0.9, 2.23, 30.76], [4.47, 0.11, 29.84], [3.59, 3.8, 29.85], [0.83, 1.19, 29.85], [2.96, 1.7, 29.06], [0.01, 3.41, 28.76], [-1.48, 4.91, 28.09], [-0.55, 1.37, 28.09], [2.05, 3.95, 28.09], [1.5, 1.85, 27.26], [3.57, 0.36, 27.26], [3.82, 2.89, 27.26], [0.01, 3.41, 26.45], [2.96, 5.12, 26.19], [4.43, 1.49, 25.48], [2.41, 3.08, 25.48], [2.05, 0.53, 25.48], [-1.46, 3.56, 24.67], [0.61, 2.07, 24.67], [0.87, 4.61, 24.67], [2.96, 5.12, 23.83], [2.96, 1.7, 23.59], [1.48, 3.19, 22.86], [-0.54, 4.79, 22.86], [-0.92, 2.24, 22.86], [4.47, 0.13, 22.03], [3.58, 3.79, 22.03], [0.85, 1.19, 22.03], [2.96, 1.7, 21.25], [0.01, 3.41, 20.98], [-1.48, 4.88, 20.17], [-0.53, 1.38, 20.17], [2.03, 3.96, 20.17], [1.52, 1.84, 19.5], [3.57, 0.38, 19.5], [3.81, 2.88, 19.5], [0.0, 3.41, 18.52]], "largest_force_eV_per_A": 0.01}, "run_times": ["structure search with the learned potential PET-MAD and D3 (60 atoms): 171 s on 16 vCPUs (AMD EPYC).", "r²SCAN+rVV10 relaxation of a slab in our DFT code, 5 runs (20 to 60 atoms): 44 to 151 s each on 16 vCPUs (AMD EPYC).", "r²SCAN+rVV10 single point of a slab in our DFT code, 5 runs (20 to 60 atoms): 25 to 120 s each on 16 vCPUs (AMD EPYC)."]}